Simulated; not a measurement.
{"material": "amorphous SiO₂/largely crystalline HfO₂ with an oxide layer of 75% Al and 25% Ca", "family": "dipole layers between amorphous silica and largely crystalline hafnia", "design": {"dopant": "Ca", "codopant": "Al", "share": 75}, "added_cations_1e14_per_cm2": {"Al": 5.44, "Ca": 1.81}, "method": "Learned potentials made this structure. NEP89 quenched the two films, and PET-MAD relaxed them, and then, with every mass set to 25 u, melted the middle of the stack at 5000 K, held it at 3200 K for 4.5 ps, cooled it to 1400 K in 9 ps and then to 100 K, and relaxed it. r²SCAN at 500 eV (PAW, Γ point, dipole correction) then relaxed it for up to 12 steps, towards 0.12 eV/Å. Atoms tagged 0 stayed where the potentials put them, and those tagged 2 moved as one body. The undoped stacks' and crystalline oxides' values were calculated beforehand in the DFT code, with the same PAW files. A threshold shift is the vacuum step of a blank, which is the same stack with a layer of HfO₂, less this stack's.", "check_against_measurements": "This method missed its check: for six elements, differences between mean shifts were 0.32 V off, where 0.25 was allowed and predicting no change gives 0.44. That supports a large change's direction, and not its size. The other quantities are unchecked. Measured with Al alone, in other stacks: +40 mV for each 10¹⁴/cm² (Suarez-Segovia et al., IEEE Electron Device Letters), and +0.12 V for 0.56 nm of its oxide (Zheng et al., IEEE Transactions on Electron Devices, 2022). No measured shift was compared for Ca.", "limits": "There is no silicon channel, gate metal or fixed charge, and the layer was put at the interface by hand. The potentials have no explicit long-range electrostatics. PET-MAD's energies favour large dipoles more than r²SCAN's do, so it probably exaggerates differences between layers. The slab's free faces can set its gap. The melt's height is fixed by an assumed volume for each oxide, which the added thickness mostly repeats.", "note": "This is one small glass. Its step scatters from glass to glass by 0.6 to 1.2 V, depending on the layer, so only the mean of many is a prediction. A state's shares are as the DFT code divides it among the atoms, and another division would give other shares.", "zero_of_the_shifts": "The blank only adds HfO₂ to HfO₂, which should shift nothing, yet its vacuum step lies 0.26 ± 0.05 V from that of the stack with no layer, for an unknown cause. So the zero of these shifts is unsure by about that much, and those from the blank were mostly more negative than the measured ones. This layer's mean shift is negative from the blank and positive from the stack with no layer, so the calculation doesn't show which way it moves a threshold.", "threshold_shift_of_all_cells_V": {"mean": -0.211, "standard_error": 0.076, "cells": 126, "mean_from_the_stack_with_no_layer": 0.06}, "r2SCAN": {"vacuum_step_hafnia_less_silica_eV": -0.87, "slab_gap_eV": 3.997, "highest_filled_state_shares": {"Si": 0.0, "O": 0.93, "Hf": 0.06, "Al": 0.0, "Ca": 0.01}, "lowest_empty_state_shares": {"Si": 0.0, "O": 0.4, "Hf": 0.59, "Al": 0.0, "Ca": 0.0}, "threshold_shift_V": -0.925, "largest_force_left_eV_per_angstrom": 0.078, "dopants": {"Al": {"effective_coordination_number": 4.1, "oxygen_bond_angstrom": 1.761, "share_of_its_oxygens_on_Si": 0.28, "share_of_its_oxygens_on_Hf": 0.61}, "Ca": {"effective_coordination_number": 4.78, "oxygen_bond_angstrom": 2.311, "share_of_its_oxygens_on_Si": 0.2, "share_of_its_oxygens_on_Hf": 0.7}}, "Si_O_Si_bridges": 45, "oxygens_on_one_Si": 6, "O_O_bonds": 0}, "structure_from_the_learned_potentials": {"cell_angstrom": [10.5, 10.5, 28.0], "elements": "Si O O Si O O Si O O O O O O O O O O O Si Si O Si O O O O Si Si O O Si O O Si Si O Si O Si Si O O O O Si Si O O O O O O O Si Si O O O Si Si Si O O Si O O O Si O O O Si O O O O Hf O O O O Hf O O O O Hf O O O O O O Hf O Hf O O Hf O O O O Hf Hf Hf Hf Hf O Hf Hf Hf Hf O Hf Hf Hf O Hf O O O O Hf O Hf O O O O O O O O O O Hf O O Hf O Hf O O O Al O Al O O O O O Ca O Al Al O Ca Al O O Al", "tags": "0010011010001101100100001001101110110010011110000110110111001001011101011112112111121122221212222122122211212111212211221112211122121222112221121111111111111111111", "positions_angstrom": [[9.808, 4.388, 5.844], [6.827, 3.411, 7.638], [9.543, 6.123, 11.615], [0.954, 9.727, 6.292], [6.502, 7.398, 5.296], [4.917, 6.729, 9.715], [2.973, 4.492, 9.015], [2.878, 5.903, 8.2], [8.724, 7.563, 9.607], [0.759, 0.532, 5.306], [5.803, 4.938, 5.848], [9.678, 7.114, 7.299], [5.395, 5.545, 12.071], [4.489, 0.662, 11.32], [9.866, 4.404, 7.459], [2.997, 8.292, 9.137], [9.469, 1.228, 12.071], [4.779, 7.23, 7.133], [6.358, 0.833, 6.28], [8.683, 0.135, 11.116], [8.28, 4.0, 5.45], [10.03, 7.358, 5.736], [0.396, 3.266, 5.351], [7.738, 0.859, 7.178], [6.349, 4.392, 9.986], [0.888, 8.255, 5.61], [6.811, 3.658, 6.041], [10.079, 7.001, 10.35], [2.353, 9.882, 11.132], [4.859, 0.7, 6.996], [0.054, 4.443, 8.892], [3.264, 7.349, 11.639], [5.829, 2.794, 12.003], [3.263, 0.778, 7.43], [5.817, 3.351, 8.866], [3.283, 4.878, 10.591], [3.914, 7.117, 8.476], [10.159, 9.804, 7.314], [5.857, 1.439, 11.069], [6.037, 6.415, 6.491], [4.265, 3.652, 8.457], [0.037, 3.814, 12.346], [5.913, 1.885, 9.512], [1.537, 3.75, 8.897], [4.228, 6.122, 11.064], [0.844, 1.93, 6.156], [7.196, 6.24, 7.649], [6.655, 10.052, 5.298], [10.175, 5.834, 5.17], [2.201, 2.01, 11.355], [0.336, 5.956, 9.378], [2.39, 1.992, 6.719], [0.77, 8.004, 10.732], [2.999, 0.806, 10.68], [7.415, 8.677, 5.693], [8.871, 9.232, 11.921], [9.46, 3.899, 9.981], [3.118, 0.911, 9.05], [9.21, 0.554, 7.825], [8.287, 7.394, 8.068], [9.633, 1.297, 13.716], [6.299, 2.237, 5.435], [8.869, 8.301, 5.048], [2.343, 8.366, 10.641], [10.222, 1.77, 7.356], [7.864, 4.416, 12.152], [7.102, 0.488, 11.323], [6.338, 4.266, 11.595], [7.6, 8.695, 7.335], [9.061, 0.333, 9.495], [2.43, 9.941, 6.96], [9.394, 4.471, 11.507], [7.961, 4.41, 17.713], [5.203, 9.728, 17.162], [6.215, 5.127, 19.37], [6.377, 9.058, 22.94], [6.823, 8.351, 16.41], [7.921, 9.959, 17.071], [2.878, 9.06, 22.942], [9.429, 5.113, 15.523], [6.167, 10.292, 19.405], [9.875, 0.101, 17.422], [0.046, 2.801, 18.761], [4.623, 6.655, 20.938], [8.537, 1.85, 17.448], [0.827, 6.371, 17.96], [4.622, 2.657, 22.514], [9.875, 6.619, 22.899], [1.125, 9.379, 21.129], [2.875, 3.805, 22.952], [4.813, 4.192, 17.024], [6.373, 1.364, 22.885], [1.568, 6.429, 15.154], [2.876, 10.494, 21.409], [1.117, 1.409, 20.929], [6.377, 10.495, 21.412], [4.621, 1.404, 20.928], [2.823, 9.266, 15.889], [9.876, 10.499, 21.415], [9.877, 9.062, 22.947], [9.623, 5.107, 19.378], [4.626, 9.377, 21.123], [8.126, 1.408, 20.933], [4.627, 7.911, 22.519], [1.13, 4.392, 18.41], [8.628, 3.089, 19.114], [1.123, 2.657, 22.519], [10.356, 6.874, 16.037], [6.37, 3.806, 22.942], [1.398, 8.137, 18.913], [7.856, 6.195, 18.72], [8.051, 3.543, 15.849], [8.128, 7.911, 22.52], [3.199, 7.507, 18.74], [6.373, 5.245, 21.418], [2.874, 5.246, 21.424], [4.813, 8.717, 18.968], [1.667, 3.842, 16.503], [1.126, 7.913, 22.524], [9.873, 1.366, 22.89], [3.897, 5.318, 14.74], [2.933, 4.385, 19.278], [4.449, 1.782, 17.886], [9.875, 5.249, 21.425], [8.129, 6.657, 20.937], [2.984, 0.198, 17.039], [10.007, 10.314, 19.288], [6.597, 2.501, 19.073], [8.126, 4.131, 21.132], [8.129, 9.38, 21.127], [0.34, 8.754, 17.251], [2.876, 6.618, 22.895], [6.718, 4.772, 15.039], [2.871, 1.364, 22.88], [1.124, 4.132, 21.137], [6.378, 6.615, 22.89], [6.565, 0.89, 17.757], [1.095, 1.052, 16.665], [4.621, 4.128, 21.127], [8.123, 2.659, 22.519], [9.873, 3.808, 22.951], [4.852, 3.562, 18.992], [6.348, 2.118, 16.017], [1.121, 6.66, 20.941], [8.383, 7.131, 17.007], [5.254, 5.399, 15.773], [9.743, 7.696, 14.344], [8.769, 8.998, 13.705], [9.24, 10.462, 14.505], [8.859, 2.527, 14.379], [6.432, 7.669, 18.547], [2.808, 9.971, 19.003], [3.356, 1.719, 15.562], [8.106, 6.146, 13.875], [7.259, 8.361, 14.441], [1.656, 2.277, 15.4], [2.276, 4.865, 15.095], [2.076, 3.51, 14.045], [3.444, 7.629, 14.688], [1.352, 2.74, 12.666], [5.305, 7.098, 16.073], [0.75, 1.538, 13.918], [4.691, 2.572, 16.261]]}, "structure_after_r2SCAN": {"cell_angstrom": [10.5, 10.5, 28.0], "elements": "Si O O Si O O Si O O O O O O O O O O O Si Si O Si O O O O Si Si O O Si O O Si Si O Si O Si Si O O O O Si Si O O O O O O O Si Si O O O Si Si Si O O Si O O O Si O O O Si O O O O Hf O O O O Hf O O O O Hf O O O O O O Hf O Hf O O Hf O O O O Hf Hf Hf Hf Hf O Hf Hf Hf Hf O Hf Hf Hf O Hf O O O O Hf O Hf O O O O O O O O O O Hf O O Hf O Hf O O O Al O Al O O O O O Ca O Al Al O Ca Al O O Al", "tags": "0010011010001101100100001001101110110010011110000110110111001001011101011112112111121122221212222122122211212111212211221112211122121222112221121111111111111111111", "positions_angstrom": [[9.808, 4.388, 5.844], [6.827, 3.411, 7.638], [9.538, 6.138, 11.562], [0.954, 9.727, 6.292], [6.502, 7.398, 5.296], [4.931, 6.728, 9.694], [2.982, 4.497, 9.023], [2.878, 5.903, 8.2], [8.738, 7.582, 9.596], [0.759, 0.532, 5.306], [5.803, 4.938, 5.848], [9.678, 7.114, 7.299], [5.472, 5.592, 12.023], [4.574, 0.612, 11.327], [9.866, 4.404, 7.459], [3.008, 8.298, 9.134], [9.646, 1.279, 11.914], [4.779, 7.23, 7.133], [6.358, 0.833, 6.28], [8.754, 0.208, 11.061], [8.28, 4.0, 5.45], [10.03, 7.358, 5.736], [0.396, 3.266, 5.351], [7.738, 0.859, 7.178], [6.368, 4.398, 9.972], [0.888, 8.255, 5.61], [6.811, 3.658, 6.041], [10.104, 7.026, 10.323], [2.396, 9.897, 11.133], [4.859, 0.7, 6.996], [0.068, 4.452, 8.878], [3.311, 7.372, 11.632], [5.826, 2.833, 11.998], [3.263, 0.778, 7.43], [5.821, 3.352, 8.87], [3.304, 4.896, 10.596], [3.914, 7.117, 8.476], [10.159, 9.804, 7.314], [5.903, 1.466, 11.088], [6.037, 6.415, 6.491], [4.265, 3.652, 8.457], [0.192, 3.902, 12.166], [5.921, 1.892, 9.524], [1.547, 3.757, 8.891], [4.267, 6.135, 11.058], [0.844, 1.93, 6.156], [7.196, 6.24, 7.649], [6.655, 10.052, 5.298], [10.175, 5.834, 5.17], [2.361, 2.078, 11.203], [0.35, 5.966, 9.358], [2.39, 1.992, 6.719], [0.805, 8.01, 10.718], [3.098, 0.785, 10.658], [7.415, 8.677, 5.693], [8.974, 9.294, 11.8], [9.44, 3.906, 9.919], [3.191, 0.857, 9.036], [9.21, 0.554, 7.825], [8.287, 7.394, 8.068], [9.879, 1.388, 13.542], [6.299, 2.237, 5.435], [8.869, 8.301, 5.048], [2.373, 8.379, 10.642], [10.222, 1.77, 7.356], [7.927, 4.385, 12.099], [7.202, 0.599, 11.366], [6.384, 4.288, 11.583], [7.6, 8.695, 7.335], [9.057, 0.363, 9.45], [2.43, 9.941, 6.96], [9.435, 4.477, 11.442], [8.198, 4.532, 17.42], [5.421, 9.86, 16.868], [6.466, 5.248, 19.051], [6.641, 9.205, 22.614], [7.013, 8.488, 16.178], [8.146, 10.077, 16.799], [3.143, 9.208, 22.616], [9.646, 5.222, 15.24], [6.422, 10.418, 19.089], [10.11, 0.212, 17.096], [0.282, 2.929, 18.453], [4.888, 6.802, 20.611], [8.772, 1.973, 17.15], [1.064, 6.505, 17.682], [4.886, 2.804, 22.188], [10.139, 6.766, 22.572], [1.389, 9.527, 20.802], [3.139, 3.953, 22.625], [5.038, 4.317, 16.726], [6.637, 1.511, 22.558], [1.788, 6.571, 14.874], [3.14, 10.642, 21.082], [1.382, 1.556, 20.603], [6.641, 10.642, 21.086], [4.885, 1.552, 20.602], [3.027, 9.397, 15.623], [10.141, 10.646, 21.088], [10.141, 9.21, 22.62], [9.876, 5.241, 19.058], [4.89, 9.525, 20.796], [8.39, 1.555, 20.606], [4.891, 8.058, 22.192], [1.366, 4.527, 18.157], [8.871, 3.209, 18.819], [1.387, 2.804, 22.192], [10.582, 6.982, 15.776], [6.634, 3.953, 22.615], [1.634, 8.283, 18.607], [8.09, 6.322, 18.408], [8.257, 3.673, 15.58], [8.392, 8.058, 22.193], [3.424, 7.644, 18.45], [6.638, 5.393, 21.091], [3.138, 5.394, 21.098], [5.033, 8.856, 18.684], [1.914, 3.984, 16.248], [1.39, 8.06, 22.197], [10.138, 1.514, 22.563], [4.107, 5.46, 14.452], [3.189, 4.54, 18.974], [4.687, 1.913, 17.579], [10.14, 5.396, 21.099], [8.393, 6.804, 20.61], [3.23, 0.341, 16.745], [10.28, 10.424, 18.962], [6.842, 2.632, 18.761], [8.39, 4.278, 20.805], [8.394, 9.527, 20.8], [0.552, 8.866, 16.936], [3.14, 6.765, 22.569], [6.915, 4.897, 14.768], [3.135, 1.511, 22.553], [1.389, 4.28, 20.81], [6.643, 6.762, 22.563], [6.804, 1.027, 17.45], [1.334, 1.191, 16.39], [4.885, 4.275, 20.8], [8.388, 2.807, 22.192], [10.137, 3.955, 22.625], [5.095, 3.687, 18.694], [6.57, 2.242, 15.713], [1.386, 6.807, 20.615], [8.59, 7.242, 16.695], [5.455, 5.532, 15.489], [9.942, 7.81, 14.109], [8.963, 9.126, 13.569], [9.534, 10.559, 14.366], [9.078, 2.614, 14.15], [6.646, 7.792, 18.26], [3.066, 10.115, 18.707], [3.594, 1.854, 15.257], [8.268, 6.322, 13.675], [7.435, 8.522, 14.216], [1.897, 2.424, 15.156], [2.499, 5.012, 14.842], [2.297, 3.662, 13.797], [3.662, 7.774, 14.414], [1.538, 2.881, 12.47], [5.515, 7.222, 15.796], [0.983, 1.663, 13.701], [4.923, 2.702, 15.964]]}, "run_times": ["melt and quench of 2 cells with the learned potential PET-MAD, 64 runs (163 atoms): 1,989 to 5,285 s each on 4 vCPUs (AMD EPYC, Intel Xeon).", "r²SCAN relaxation, 127 runs (163 atoms): 100 to 832 s each on 16 vCPUs (AMD EPYC, Intel Xeon).", "HSE06 single point, 4 runs (163 atoms): 403 to 799 s each on 16 vCPUs (AMD EPYC, Intel Xeon)."]}